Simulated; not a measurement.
{"formula": "Cs2TlBiBr6", "space_group": "P2_1/c", "property": "Bader charges", "method": {"name": "r²SCAN+rVV10, with Bader's analysis of the density", "program": "our DFT code", "known_error": "In our tests on over 100 crystals, our DFT code's and VASP's mean charges of an element differed by 0.01 e in the median, and by about 0.3 e at most, in perchlorates, where our DFT code's match a calculation with all the electrons."}, "notes": ["A Bader charge is not an oxidation state: in a salt it's usually smaller, and in an alloy it also counts how the atoms share the space.", "Our own script averages the atoms' charges, and gives any maximum of the density on a bond between two like atoms of a non-metal or metalloid to those atoms.", "The values leave out spin–orbit coupling.", "The remaining notes are on the crystal's structure and ground state.", "Without spin–orbit coupling, the gap in r²SCAN+rVV10 of a compound of Pb, Bi or Po can be far wider than the real one, as it is in PbTe and Bi₂Te₃.", "With spin–orbit coupling a gap in r²SCAN+rVV10 is usually too narrow, so it needn't be nearer the real one than the gap without."], "caution": "The crystal's structure or ground state is in some doubt; see the notes after the results.", "structure": {"cell": {"a": 7.766, "b": 8.661, "c": 14.064, "beta": 122.9}, "sites": [["Cs", "4e", 0.2177, 0.0821, 0.7536], ["Tl", "2a", 0, 0, 0], ["Bi", "2d", 0.5, 0, 0.5], ["Br", "4e", 0.1545, 0.173, 0.4634], ["Br", "4e", 0.2929, 0.7115, 0.4633], ["Br", "4e", 0.3362, 0.0097, 0.2626]], "relaxed_in": "r²SCAN+rVV10", "starting_structure": "a calculated one from the Alexandria database"}, "values": {"mean_charges_e": {"Cs": 0.86, "Tl": 0.68, "Bi": 1.51, "Br": -0.65}, "mean_basin_volumes_Å3": {"Cs": 40.2, "Tl": 30.9, "Bi": 21.8, "Br": 42.2}}, "ground_state": {"method": "r²SCAN+rVV10", "program": "our DFT code", "energy_above_hull_meV_per_atom": 18, "magnetic_order": "none"}, "notes_on_the_results": {"notes": ["The basins leave out 3% of the cell, where the density is under 0.001 electrons per bohr³.", "The remaining notes are on the crystal's structure and ground state.", "Learned potentials relaxed some other structures of this formula and put them higher, and DFT didn't calculate them, so one may still be lower."]}, "run_times": {"this_property": ["Our DFT code, r²SCAN+rVV10 single point with Bader charges (20 atoms, 60 k-points): 22 s on 16 vCPUs (Intel Xeon)."]}}